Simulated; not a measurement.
{"formula": "ErPO4", "space_group": "I4_1/amd", "property": "the optical frequencies, with the atoms that move in each", "method": {"name": "lattice dynamics at Γ, starting from the crystal as relaxed in HSE06+D3", "program": "our DFT code", "run_in": "HSE06+D3", "as_run": ["Our DFT code calculated the vibrations at Γ by perturbation theory in HSE06+D3, for the relaxed crystal."], "in_general": "The harmonic frequencies at the zone centre of the primitive cell are calculated in the ground state's own method and magnetic order, for a metal or an insulator. They leave out the longitudinal shift, anharmonicity and the rest of the zone, so they can't show that a crystal is stable. Against 15 or more crystals' measurements, r²SCAN's and HSE06's highest frequency was typically 2 or 3% off, more if soft. Our DFT code gives the force constants, or VASP the forces on displaced atoms, from which our own scripts take them. The scripts impose the crystal's symmetry and the acoustic sum rule, and find the modes.", "caveats": ["Our PAW files hold the 4f electrons of Er in the core, as those of a trivalent ion, so its 4f moments and levels are left out unless a method treats that shell by name."]}, "notes": ["Our DFT code calculated the vibrations at Γ by perturbation theory in HSE06+D3, for the relaxed crystal."], "structure": {"origin_choice": 2, "cell": {"a": 6.794, "c": 5.943}, "sites": [["Er", "4a", 0, 0.75, 0.125], ["P", "4b", 0, 0.25, 0.375], ["O", "16h", 0, 0.0738, 0.2137]], "relaxed_in": "HSE06+D3", "starting_structure": "a measured one from the Crystallography Open Database"}, "values": {"lowest_optical_vibration_at_Γ_in_cm⁻¹": 114, "highest_vibration_at_Γ_without_the_longitudinal_shift_in_cm⁻¹": 1098}, "notes_on_the_results": {"notes": ["Optical vibrations at Γ in cm⁻¹, each with the element that has the largest share of its kinetic energy: 114 (100% O), 136 (×2, 77% Er), 144 (94% Er), 189 (×2, 76% O), 207 (×2, 49% O), 236 (100% O), 272 (55% O), 308 (×2, 72% O), 316 (66% O), 329 (100% O), 347 (×2, 96% O), 425 (100% O), 492 (100% O), 521 (×2, 71% O), 569 (100% O), 586 (×2, 78% O), 641 (66% O), 667 (71% O), 1017 (100% O), 1024 (×2, 59% O), 1032 (100% O), 1055 (×2, 60% O), 1096 (56% O), 1098 (61% O). In a polar crystal these are the transverse frequencies.", "Each element's frequency in cm⁻¹, if one of its atoms moved in every primitive cell, all in step, with the other atoms held, as a root mean square over sites and directions: Er 158, P 756 and O 615. The root mean square of all the frequencies at Γ, with the three acoustic ones as zero, is 593 cm⁻¹."]}, "run_times": {"this_calculation": ["Our DFT code, HSE06+D3 DFPT Γ-point phonons with their ground state (12 atoms, 4×4×4 k-mesh): 4.8 min on 16 vCPUs (Intel Xeon)."]}}